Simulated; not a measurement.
{"material": "amorphous SiO₂/largely crystalline HfO₂ with an oxide layer of Nd", "family": "dipole layers between amorphous silica and largely crystalline hafnia", "design": {"dopant": "Nd", "codopant": null, "share": 50}, "added_cations_1e14_per_cm2": {"Nd": 7.26}, "method": "Learned potentials made this structure. NEP89 quenched the two films, and PET-MAD relaxed them, and then, with every mass set to 25 u, melted the middle of the stack at 5000 K, held it at 3200 K for 4.5 ps, cooled it to 1400 K in 9 ps and then to 100 K, and relaxed it. r²SCAN in our DFT code at 500 eV (PAW, Γ point, dipole correction) then relaxed it for up to 12 steps, towards 0.12 eV/Å. Atoms tagged 0 stayed where the potentials put them, and those tagged 2 moved as one body. The undoped stacks' and crystalline oxides' values were calculated beforehand in our DFT code, with the same PAW files. A threshold shift is the vacuum step of a blank, which is the same stack with a layer of HfO₂, less this stack's. The learned potential is poor for open 4f shells, so it melted La in place of Nd, and only the DFT relaxation tells the two apart. There Nd is trivalent, with its 4f electrons held in the core, so their levels are left out of the gap.", "check_against_measurements": "This method missed its check: for six elements, differences between mean shifts were 0.32 V off, where 0.25 was allowed and predicting no change gives 0.44. That supports a large change's direction, and not its size. The other quantities are unchecked. No measured shift was compared for Nd.", "limits": "There is no silicon channel, gate metal or fixed charge, and the layer was put at the interface by hand. The potentials have no explicit long-range electrostatics. PET-MAD's energies favour large dipoles more than r²SCAN's do, so it probably exaggerates differences between layers. The slab's free faces can set its gap. The melt's height is fixed by an assumed volume for each oxide, which the added thickness mostly repeats.", "note": "This is one small glass. Its step scatters from glass to glass by 0.6 to 1.2 V, depending on the layer, so only the mean of many is a prediction. A state's shares are as our DFT code divides it among the atoms, and another division would give other shares.", "caution": "Some of these results are doubtful; see the notes after them.", "zero_of_the_shifts": "The blank only adds HfO₂ to HfO₂, which should shift nothing, yet its vacuum step lies 0.26 ± 0.05 V from that of the stack with no layer, for an unknown cause. So the zero of these shifts is unsure by about that much, and those from the blank were mostly more negative than the measured ones.", "threshold_shift_of_all_cells_V": {"mean": -0.508, "standard_error": 0.069, "cells": 127, "mean_from_the_stack_with_no_layer": -0.242}, "r2SCAN": {"vacuum_step_hafnia_less_silica_eV": -0.606, "slab_gap_eV": 4.245, "highest_filled_state_shares": {"Si": 0.0, "O": 0.95, "Hf": 0.02, "Nd": 0.03}, "lowest_empty_state_shares": {"Si": 0.01, "O": 0.43, "Hf": 0.3, "Nd": 0.26}, "threshold_shift_V": -1.476, "largest_force_left_eV_per_angstrom": 0.079, "dopants": {"Nd": {"effective_coordination_number": 5.68, "oxygen_bond_angstrom": 2.402, "share_of_its_oxygens_on_Si": 0.39, "share_of_its_oxygens_on_Hf": 0.52}}, "Si_O_Si_bridges": 42, "oxygens_on_one_Si": 12, "O_O_bonds": 0}, "structure_from_the_learned_potentials": {"cell_angstrom": [10.5, 10.5, 29.0], "elements": "Si Si Si O O Si O Si O O O O O Si O Si O Si O O O Si O O Si O O O O O Si Si Si O Si Si O Si O O O O Si O Si O O O O O Si Si O O O Si Si O O O Si O O Si O O O O O O O O Hf O O O Hf O O O O O O O O O O O Hf Hf O O O O Hf O Hf Hf Hf Hf Hf O O O O Hf O Hf O Hf Hf O O O O Hf O O Hf O Hf Hf Hf O O Hf Hf O Hf Hf O O O O Hf O O O O O O O O O O O O Nd O Nd O O O O O Nd Nd Nd O Nd O Nd O Nd", "tags": "10000010011110101010001000001111110011000001101000111111111011110110100012221221221222211111122111212121121212221121112221122111221221211122122111111111111111111111", "positions_angstrom": [[4.506, 6.334, 11.747], [4.351, 6.326, 8.613], [2.448, 8.462, 7.764], [2.838, 4.144, 5.924], [7.627, 9.33, 5.066], [5.653, 1.527, 7.514], [5.002, 0.893, 8.844], [7.677, 0.293, 5.761], [6.146, 0.677, 6.194], [0.655, 0.46, 13.995], [7.767, 9.252, 10.923], [5.926, 5.819, 12.247], [5.257, 10.131, 12.988], [7.079, 5.138, 5.867], [4.766, 2.199, 12.744], [1.261, 4.443, 6.174], [2.334, 3.8, 10.184], [0.442, 7.311, 6.115], [3.995, 6.186, 10.203], [1.574, 8.473, 6.381], [0.241, 3.421, 5.373], [9.214, 2.897, 5.689], [9.898, 2.773, 13.274], [8.537, 1.519, 5.03], [8.112, 7.9, 5.697], [5.745, 7.101, 8.455], [7.882, 7.853, 7.318], [10.353, 6.924, 7.566], [0.163, 2.989, 9.86], [9.558, 0.392, 11.946], [0.289, 7.237, 9.124], [8.257, 0.339, 10.968], [8.517, 7.784, 10.862], [0.52, 5.812, 9.891], [7.291, 6.694, 8.307], [4.309, 4.074, 6.603], [7.026, 1.143, 11.646], [5.94, 1.154, 12.873], [3.362, 9.729, 8.112], [4.557, 2.524, 6.915], [8.149, 4.062, 5.305], [8.451, 0.153, 7.179], [8.473, 1.536, 8.047], [9.922, 8.118, 10.153], [3.602, 0.271, 9.318], [7.405, 5.312, 7.458], [1.546, 8.238, 9.074], [3.285, 7.091, 7.679], [7.002, 2.208, 8.117], [9.685, 7.836, 5.262], [3.44, 5.971, 14.524], [0.015, 1.381, 12.82], [7.889, 6.699, 9.801], [4.705, 7.975, 11.915], [6.798, 1.366, 14.259], [7.431, 0.466, 15.45], [3.985, 9.411, 12.183], [8.744, 0.988, 9.564], [1.4, 1.744, 11.902], [4.376, 4.826, 8.037], [1.592, 2.332, 10.406], [8.672, 7.19, 12.351], [3.807, 10.117, 10.753], [0.983, 4.35, 9.386], [0.984, 4.418, 7.794], [2.321, 1.263, 9.442], [2.665, 9.262, 13.024], [9.368, 2.627, 7.287], [8.946, 1.109, 15.801], [7.318, 6.586, 5.132], [1.026, 5.926, 5.536], [5.529, 4.662, 5.677], [0.404, 0.141, 16.013], [3.804, 6.44, 22.147], [6.292, 1.194, 23.906], [3.804, 9.94, 22.149], [6.053, 2.928, 19.812], [6.334, 6.44, 21.95], [1.087, 6.436, 21.971], [4.991, 4.649, 20.333], [6.291, 4.692, 23.904], [3.492, 1.186, 23.967], [5.991, 8.518, 17.635], [8.731, 8.188, 23.97], [1.046, 4.687, 23.927], [6.291, 8.197, 23.9], [9.061, 2.933, 22.155], [7.526, 6.169, 17.982], [9.269, 9.852, 19.887], [3.538, 4.647, 18.826], [5.01, 8.33, 20.27], [4.989, 5.995, 18.166], [6.813, 0.676, 16.946], [6.333, 9.947, 21.946], [2.343, 6.437, 23.55], [8.885, 4.356, 16.331], [1.06, 6.505, 19.698], [8.866, 4.705, 18.662], [10.179, 1.185, 22.45], [6.055, 9.802, 19.166], [7.584, 9.938, 23.534], [2.303, 6.083, 17.993], [1.088, 9.938, 21.969], [7.635, 0.708, 19.447], [7.443, 4.864, 20.088], [2.343, 2.936, 23.55], [7.674, 8.501, 19.598], [10.176, 4.685, 22.452], [9.691, 10.26, 17.932], [7.584, 6.438, 23.537], [2.343, 9.937, 23.551], [9.06, 9.936, 22.153], [10.269, 8.166, 20.336], [2.177, 4.745, 20.242], [6.336, 2.936, 21.947], [0.953, 2.876, 19.825], [4.086, 10.2, 18.464], [9.98, 2.924, 18.366], [7.584, 2.934, 23.536], [3.491, 8.187, 23.966], [4.922, 4.69, 22.431], [3.024, 1.464, 17.43], [6.361, 6.561, 19.649], [1.088, 2.932, 21.968], [3.807, 2.939, 22.151], [8.488, 1.583, 17.794], [2.984, 9.963, 20.119], [2.248, 8.273, 19.488], [4.921, 8.191, 22.428], [4.924, 1.19, 22.43], [10.214, 6.208, 18.162], [1.047, 8.189, 23.927], [8.73, 4.684, 23.968], [10.222, 4.677, 20.278], [10.177, 8.188, 22.452], [5.119, 1.124, 20.341], [10.181, 1.154, 20.384], [2.112, 3.31, 18.125], [1.048, 1.189, 23.927], [8.734, 1.184, 23.969], [4.624, 2.95, 18.364], [9.061, 6.437, 22.158], [3.49, 4.689, 23.965], [2.131, 10.109, 16.842], [1.389, 1.982, 16.137], [2.166, 1.164, 19.571], [7.513, 9.41, 15.066], [0.824, 4.681, 16.359], [4.926, 6.4, 15.045], [3.594, 8.051, 17.251], [10.368, 8.732, 15.558], [3.013, 4.501, 15.076], [7.313, 3.194, 18.203], [0.185, 5.72, 14.286], [7.63, 6.465, 15.141], [0.818, 7.954, 13.671], [6.36, 4.928, 16.383], [8.861, 4.802, 13.741], [4.109, 1.692, 15.856], [2.938, 2.278, 14.126], [2.454, 7.094, 15.177], [6.562, 7.772, 13.603], [3.321, 5.976, 12.855], [8.449, 7.993, 16.858]]}, "structure_after_r2SCAN": {"cell_angstrom": [10.5, 10.5, 29.0], "elements": "Si Si Si O O Si O Si O O O O O Si O Si O Si O O O Si O O Si O O O O O Si Si Si O Si Si O Si O O O O Si O Si O O O O O Si Si O O O Si Si O O O Si O O Si O O O O O O O O Hf O O O Hf O O O O O O O O O O O Hf Hf O O O O Hf O Hf Hf Hf Hf Hf O O O O Hf O Hf O Hf Hf O O O O Hf O O Hf O Hf Hf Hf O O Hf Hf O Hf Hf O O O O Hf O O O O O O O O O O O O Nd O Nd O O O O O Nd Nd Nd O Nd O Nd O Nd", "tags": "10000010011110101010001000001111110011000001101000111111111011110110100012221221221222211111122111212121121212221121112221122111221221211122122111111111111111111111", "positions_angstrom": [[4.502, 6.367, 11.701], [4.351, 6.326, 8.613], [2.448, 8.462, 7.764], [2.838, 4.144, 5.924], [7.627, 9.33, 5.066], [5.653, 1.527, 7.514], [5.006, 0.891, 8.833], [7.677, 0.293, 5.761], [6.146, 0.677, 6.194], [0.625, 0.67, 13.849], [7.684, 9.265, 10.879], [5.944, 5.901, 12.177], [5.093, 10.161, 12.964], [7.079, 5.138, 5.867], [4.487, 2.195, 12.502], [1.261, 4.443, 6.174], [2.272, 3.831, 10.172], [0.442, 7.311, 6.115], [3.966, 6.193, 10.176], [1.574, 8.473, 6.381], [0.241, 3.421, 5.373], [9.214, 2.897, 5.689], [9.854, 2.964, 13.032], [8.537, 1.519, 5.03], [8.112, 7.9, 5.697], [5.745, 7.101, 8.455], [7.882, 7.853, 7.318], [10.353, 6.924, 7.566], [0.114, 2.996, 9.759], [9.35, 0.489, 11.98], [0.27, 7.267, 9.116], [8.108, 0.376, 10.94], [8.5, 7.837, 10.818], [0.455, 5.839, 9.889], [7.291, 6.694, 8.307], [4.309, 4.074, 6.603], [6.787, 1.122, 11.49], [5.698, 1.208, 12.725], [3.362, 9.729, 8.112], [4.557, 2.524, 6.915], [8.149, 4.062, 5.305], [8.451, 0.153, 7.179], [8.473, 1.536, 8.047], [9.896, 8.192, 10.103], [3.583, 0.308, 9.279], [7.405, 5.312, 7.458], [1.55, 8.234, 9.076], [3.285, 7.091, 7.679], [7.002, 2.208, 8.117], [9.685, 7.836, 5.262], [3.366, 6.151, 14.395], [-0.097, 1.518, 12.685], [7.908, 6.705, 9.789], [4.641, 8.012, 11.865], [6.589, 1.548, 14.059], [7.32, 0.66, 15.197], [3.859, 9.421, 12.123], [8.708, 0.984, 9.561], [1.31, 1.739, 11.756], [4.376, 4.826, 8.037], [1.548, 2.346, 10.293], [8.67, 7.298, 12.322], [3.745, 10.164, 10.709], [0.929, 4.383, 9.379], [0.984, 4.418, 7.794], [2.317, 1.322, 9.316], [2.481, 9.234, 12.838], [9.368, 2.627, 7.287], [8.812, 1.349, 15.47], [7.318, 6.586, 5.132], [1.026, 5.926, 5.536], [5.529, 4.662, 5.677], [0.358, 0.338, 15.828], [3.822, 6.785, 21.806], [6.309, 1.539, 23.565], [3.822, 10.285, 21.807], [6.031, 3.218, 19.47], [6.351, 6.786, 21.608], [1.104, 6.781, 21.629], [4.974, 4.974, 19.987], [6.308, 5.037, 23.562], [3.509, 1.531, 23.625], [5.906, 8.772, 17.239], [8.748, 8.533, 23.628], [1.063, 5.032, 23.585], [6.309, 8.542, 23.558], [9.078, 3.278, 21.813], [7.478, 6.474, 17.721], [9.224, 10.227, 19.565], [3.502, 4.954, 18.505], [5.043, 8.681, 19.906], [4.924, 6.331, 17.858], [6.755, 0.848, 16.734], [6.35, 10.292, 21.604], [2.36, 6.782, 23.208], [8.8, 4.49, 15.968], [1.031, 6.835, 19.357], [8.813, 5.033, 18.425], [10.196, 1.53, 22.108], [6.06, 10.194, 18.637], [7.601, 10.283, 23.193], [2.244, 6.377, 17.679], [1.105, 10.283, 21.627], [7.62, 1.156, 19.103], [7.421, 5.187, 19.818], [2.36, 3.281, 23.208], [7.671, 8.921, 19.117], [10.193, 5.03, 22.111], [9.672, 10.659, 17.63], [7.601, 6.783, 23.195], [2.36, 10.282, 23.209], [9.078, 10.281, 21.811], [10.246, 8.531, 19.976], [2.17, 5.082, 19.931], [6.353, 3.281, 21.605], [0.946, 3.175, 19.51], [4.058, 10.511, 18.094], [9.955, 3.276, 18.061], [7.601, 3.28, 23.194], [3.508, 8.532, 23.624], [4.94, 5.035, 22.089], [2.985, 1.737, 17.122], [6.268, 6.893, 19.328], [1.106, 3.277, 21.626], [3.824, 3.284, 21.809], [8.477, 1.987, 17.413], [3.017, 10.265, 19.792], [2.274, 8.567, 19.162], [4.939, 8.536, 22.087], [4.941, 1.535, 22.088], [10.152, 6.494, 17.82], [1.064, 8.534, 23.585], [8.747, 5.03, 23.626], [10.219, 5.017, 19.958], [10.194, 8.533, 22.11], [5.09, 1.437, 19.988], [10.178, 1.514, 20.053], [2.09, 3.601, 17.834], [1.065, 1.534, 23.585], [8.751, 1.529, 23.627], [4.605, 3.263, 18.018], [9.078, 6.782, 21.816], [3.507, 5.034, 23.623], [2.099, 10.326, 16.565], [1.294, 2.232, 15.916], [2.156, 1.455, 19.261], [7.434, 9.615, 14.798], [0.777, 4.906, 16.196], [4.858, 6.641, 14.846], [3.527, 8.328, 16.966], [10.261, 8.949, 15.385], [2.95, 4.697, 15.005], [7.258, 3.554, 17.856], [0.237, 5.826, 14.106], [7.608, 6.708, 14.961], [0.674, 8.039, 13.578], [6.31, 5.264, 16.175], [8.829, 4.962, 13.667], [4.002, 1.889, 15.514], [2.726, 2.583, 13.906], [2.391, 7.306, 14.993], [6.526, 7.934, 13.428], [3.286, 5.978, 12.744], [8.345, 8.286, 16.614]]}, "notes_on_the_results": {"known_limit": "Where our DFT code holds a lanthanide's 4f shell in the core, it uses pslibrary's PAW files with an added f projector. That projector was set by agreement with VASP, so a repeat in VASP isn't wholly independent. "}, "run_times": ["melt and quench of 2 cells with the learned potential PET-MAD, 64 runs (164 atoms): 2,869 to 5,592 s each on 4 vCPUs (AMD EPYC, Intel Xeon).", "r²SCAN relaxation in our DFT code, 127 runs (164 atoms): 146 to 1,504 s each on 16 vCPUs (AMD EPYC, Intel Xeon).", "HSE06 single point in our DFT code, 4 runs (164 atoms): 504 to 680 s each on 16 vCPUs (AMD EPYC, Intel Xeon)."]}